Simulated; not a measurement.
{"formula": "Sr3Ir2H12", "space_group": "P-3m1", "property": "spin–orbit splittings at the band edges", "method": {"name": "r²SCAN with spin–orbit coupling", "program": "dft", "known_error": "In our tests on 11 semiconductors with no atom heavier than tellurium, r²SCAN's split-off energies were typically 5% under the measured ones (in Carrier and Wei, arXiv:cond-mat/0403409), while its gaps are usually too narrow, and its spin splittings have had only one test against measurement (Sakano et al., arXiv:1205.3005)."}, "notes": ["The bands, and so the gap, were made self-consistent with spin–orbit coupling, with no atom moved.", "The crystal has an inversion, which with time reversal keeps every level twofold, so no band's spins are split.", "Coordinates of k are in the reciprocal axes of the conventional cell.", "The remaining notes are on the crystal's structure and ground state.", "The gap in r²SCAN is typically 20 to 30% too narrow, by our tests.", "With spin–orbit coupling a gap in r²SCAN is usually too narrow, so it needn't be nearer the real one than the gap without."], "structure": {"cell": {"a": 5.191, "c": 8.509}, "sites": [["Sr", "1a", 0, 0, 0], ["Sr", "2d", "1/3", "2/3", 0.3609], ["Ir", "2d", "1/3", "2/3", 0.7528], ["H", "6i", 0.1798, 0.8202, 0.641], ["H", "6i", 0.4809, 0.5191, 0.87]], "relaxed_in": "r²SCAN", "starting_structure": "a guess, made by putting other elements into another crystal's structure, and relaxing or resizing it with learned potentials"}, "values": {"r²SCAN_gap_without_the_coupling_eV": 3.84, "r²SCAN_gap_with_the_coupling_eV": 3.62, "valence_top_at": "near k = (0.25, 0, 0)", "conduction_bottom_at": "near k = (0, 0.45, 0.16)", "valence_spin_splitting_meV": 0, "valence_spin_splitting_coefficient_α_eV_Å": 0, "conduction_spin_splitting_meV": 0, "conduction_spin_splitting_coefficient_α_eV_Å": 0}, "ground_state": {"method": "r²SCAN", "program": "dft", "energy_above_hull_meV_per_atom": 0, "magnetic_order": "none"}, "notes_on_the_results": {"notes": ["Without the coupling, neither edge is a threefold level that lies clear of the other bands, so no split-off energy is given."]}, "run_times": {"this_property": ["r²SCAN+SOC single point with band energies (17 atoms, 75 k-points, with a search for the band edges over many further k-points): 8 s on 16 vCPUs (AMD EPYC)."]}}